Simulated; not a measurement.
{"formula": "MgS", "space_group": "P6_3mc", "property": "effective masses", "method": {"name": "r²SCAN without spin–orbit coupling or phonons, as the bare bands' conductivity masses, averaged over each edge's carriers at 300 K", "program": "The DFT code and BoltzTraP2 26.3.1", "known_error": "In our tests against HSE06 with spin–orbit coupling, r²SCAN's mean masses were 8% off for the electrons of 12 semiconductors and 13% off for the holes of nine, which were mostly too light."}, "notes": ["A carrier's mass is the harmonic mean over directions.", "The distance to the next band is the least at one k-point, among the states within 0.1 eV of the edge.", "The remaining notes are on the crystal's structure and ground state.", "The gap in r²SCAN is typically 20 to 30% too narrow, by our tests."], "structure": {"cell": {"a": 4.011, "c": 19.543}, "sites": [["Mg", "2a", 0, 0, 0], ["Mg", "2b", "1/3", "2/3", 0.166], ["Mg", "2b", "1/3", "2/3", 0.833], ["S", "2a", 0, 0, 0.1253], ["S", "2b", "1/3", "2/3", 0.2916], ["S", "2b", "1/3", "2/3", 0.9586]], "relaxed_in": "r²SCAN", "starting_structure": "a calculated one from the Alexandria database"}, "values": {"electron_mass_mₑ": 0.29, "electron_masses_by_direction_mₑ": {"in the ab plane": 0.29, "along c": 0.28}, "electron_density_of_states_mass_mₑ": 0.28, "effective_density_of_conduction_states_at_300_K_per_cm3": 3.7e+18, "conduction_bottom_at": "Γ", "distance_to_the_next_conduction_band_eV": 0.54, "hole_mass_mₑ": 2.3, "hole_masses_by_direction_mₑ": {"in the ab plane": 3.3, "along c": 1.5}, "hole_density_of_states_mass_mₑ": 3.3, "effective_density_of_valence_states_at_300_K_per_cm3": 1.5e+20, "valence_top_at": "Γ", "distance_to_the_next_valence_band_eV": 0.0}, "ground_state": {"method": "r²SCAN", "program": "dft", "energy_above_hull_meV_per_atom": 29, "magnetic_order": "none"}, "notes_on_the_results": {"notes": ["The remaining notes are on the crystal's structure and ground state.", "The crystal lies 29 meV per atom above another structure of this formula, a measured one (COD 9008672) in space group Fm-3m."]}, "run_times": {"this_property": ["r²SCAN single point with band energies, 3 runs (12 atoms, 72 k-points): from 12 s (bands at 28 k-points) to 24 s (bands at 65 k-points) on 4 vCPUs (AMD EPYC), summing to 52 s.", "r²SCAN single point with band energies, 3 runs (12 atoms, 72 k-points): from 11 s (bands at 91 k-points) to 18 s (bands at 320 k-points) on 16 vCPUs (AMD EPYC), summing to 42 s.", "BoltzTraP2, band interpolation and Boltzmann transport (12 atoms, 16 bands, 200 irreducible k-points): 41 s on 4 vCPUs (AMD EPYC).", "Together these used 17 vCPU-minutes."]}}